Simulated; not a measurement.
{"formula": "CrSnO2", "space_group": "R-3m", "property": "plasma frequency and Fermi velocity", "method": {"name": "r²SCAN+U (U = 1 eV on Cr)", "program": "The DFT code and BoltzTraP2 26.3.1", "known_error": "In our tests on 28 metals, its plasma frequencies missed the measured ones by 13% in the median and were mostly too high, most of all in the magnets Fe and FeSn, at 1.7 and 2.6 times the measured."}, "notes": ["BoltzTraP2 interpolated the bands from 8636 irreducible k-points. The sums over the Fermi surface are at 300 K, without spin–orbit coupling. The plasma frequency is Drude's, unscreened. All electrons are taken to have one mean free path λ, which isn't calculated. Correlations that make electrons heavier are left out.", "These figures depend on the U, and this method can leave a real Mott insulator metallic.", "These are the figures of the magnetic order that is given, and can change much with that order.", "The remaining notes are on the crystal's structure and ground state.", "r²SCAN+U can choose the wrong magnetic order, or give one to a crystal that really has none."], "caution": "The crystal's structure or ground state is in some doubt; see the notes after the results.", "structure": {"cell": {"a": 3.062, "c": 19.649}, "sites": [["Cr", "3a", 0, 0, 0], ["Sn", "3b", 0, 0, 0.5], ["O", "6c", 0, 0, 0.3833]], "relaxed_in": "r²SCAN+U (U = 1 eV on Cr)", "starting_structure": "a calculated one from the Alexandria database"}, "values": {"plasma_frequency_eV": 6.67, "rms_fermi_velocity_1e5_m_per_s": 15.4, "resistivity_times_mean_free_path_1e-16_ohm_m2": 17.0, "lowest_plasma_frequency_eV": 0.85, "highest_plasma_frequency_eV": 8.15, "resistivity_times_mean_free_path_along_best_axis_1e-16_ohm_m2": 11.4, "resistivity_times_mean_free_path_along_worst_axis_1e-16_ohm_m2": null, "spin_polarisation_of_current_percent": -1}, "ground_state": {"method": "r²SCAN+U", "program": "dft", "energy_above_hull_meV_per_atom": 95, "magnetic_order": "ferromagnetic", "kind_of_order_is_decided_in_this_method": false}, "notes_on_the_results": {"notes": ["The plasma frequency is 8.15 eV in the ab plane and 0.85 along c, with a root mean square of 6.67.", "The resistivity times λ is 11.4 × 10⁻¹⁶ Ω m² in the ab plane and 1000 along c, with a harmonic mean of 17.0. A product of over 999 isn't given as a value, since it is only rough, and the k-mesh's noise can make it far too low.", "The mean plasma frequency is 4.68 eV for the majority spin and 4.75 eV for the minority spin, which add in squares. In these sums the two spins have 0.05 and 0.05 states per eV and atom, with root-mean-square velocities of 15.1 and 15.7 × 10⁵ m/s. With one relaxation time, the current's spin polarisation is 1%, in favour of the minority spin.", "The remaining notes are on the crystal's structure and ground state.", "The magnetic order is undecided, since the lowest states are too close to rank with confidence.", "The crystal comes out as a metal with its U, which suits insulators: a U favours moments, and an order of charges or orbitals that would open a gap can be missed."]}, "run_times": {"this_property": ["r²SCAN+U single point with band energies, 16 runs (4 atoms, 6,400 k-points, spin-polarised): from 9 s (bands at 320 k-points) to 28 s (bands at 438 k-points) on 16 vCPUs, summing to 3.9 min.", "BoltzTraP2, band interpolation and Boltzmann transport, 4 runs (4 atoms, 4 bands): from 7 s (144 irreducible k-points) to 69 s (3,000 irreducible k-points) on 4 vCPUs (AMD EPYC), summing to 98 s.", "BoltzTraP2, band interpolation and Boltzmann transport (4 atoms, 4 bands, 8,636 irreducible k-points): 3.9 min on 32 vCPUs (AMD EPYC).", "Together these used 3.2 vCPU-hours."]}}